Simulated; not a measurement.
{"formula": "SrNbO3", "space_group": "Pnma", "property": "Raman spectrum", "method": {"name": "harmonic modes at Γ, from force constants by perturbation theory in r²SCAN", "program": "The DFT code, with our own scripts for the modes and their symmetries", "known_error": "In our tests on 8 metals, half of 23 measured Raman lines were met within 2.1%, but three were 13 to 15% off."}, "notes": ["Only a few kinds of bond are examined in naming a mode's motion, so it may also stretch others.", "The lines' areas aren't calculated.", "The k-points can move a metal's low modes far: in our tests a denser mesh raised one by half in one metal, and made a large imaginary one real in another."], "caution": "Some of these results are doubtful; see the notes after them.", "structure": {"cell": {"a": 5.687, "b": 8.08, "c": 5.692}, "sites": [["Sr", "4c", 0.0119, 0.25, 0.5001], ["Nb", "4a", 0, 0, 0], ["O", "4c", 0.4965, 0.25, 0.4687], ["O", "8d", 0.224, 0.5158, 0.276]], "relaxed_in": "r²SCAN", "starting_structure": "a measured one from the Crystallography Open Database"}, "values": {"lines_allowed_by_symmetry": 24, "strongest_line_cm-1": null, "strongest_line_percent_of_area": null, "strongest_line_efficiency_1e-9_per_cm_per_sr": null, "total_efficiency_1e-9_per_cm_per_sr": null, "lines": [{"frequency_cm-1": 55, "symmetry": "B2g", "kinetic_energy_and_motion": "O 74%, Sr 26%"}, {"frequency_cm-1": 68, "symmetry": "Ag", "kinetic_energy_and_motion": "Sr 59%, O 41%"}, {"frequency_cm-1": 89, "symmetry": "Ag", "kinetic_energy_and_motion": "O 66%, Sr 34%"}, {"frequency_cm-1": 98, "symmetry": "B2g", "kinetic_energy_and_motion": "Sr 84%, O 16%"}, {"frequency_cm-1": 99, "symmetry": "B1g", "kinetic_energy_and_motion": "O 81%, Sr 19%"}, {"frequency_cm-1": 123, "symmetry": "B3g", "kinetic_energy_and_motion": "Sr 100%"}, {"frequency_cm-1": 124, "symmetry": "Ag", "kinetic_energy_and_motion": "Sr 91%"}, {"frequency_cm-1": 125, "symmetry": "B2g", "kinetic_energy_and_motion": "Sr 90%"}, {"frequency_cm-1": 157, "symmetry": "B1g", "kinetic_energy_and_motion": "Sr 81%, O 19%"}, {"frequency_cm-1": 158, "symmetry": "Ag", "kinetic_energy_and_motion": "O 84%, Sr 16%"}, {"frequency_cm-1": 285, "symmetry": "Ag", "kinetic_energy_and_motion": "O 100%"}, {"frequency_cm-1": 300, "symmetry": "B2g", "kinetic_energy_and_motion": "O 100%"}, {"frequency_cm-1": 309, "symmetry": "B3g", "kinetic_energy_and_motion": "O 100%"}, {"frequency_cm-1": 310, "symmetry": "B1g", "kinetic_energy_and_motion": "O 99%"}, {"frequency_cm-1": 410, "symmetry": "B2g", "kinetic_energy_and_motion": "O 100%"}, {"frequency_cm-1": 415, "symmetry": "B3g", "kinetic_energy_and_motion": "O 100%"}, {"frequency_cm-1": 416, "symmetry": "Ag", "kinetic_energy_and_motion": "O 100%"}, {"frequency_cm-1": 430, "symmetry": "B2g", "kinetic_energy_and_motion": "O 100%"}, {"frequency_cm-1": 582, "symmetry": "Ag", "kinetic_energy_and_motion": "O 100%; stretches Nb–O"}, {"frequency_cm-1": 591, "symmetry": "B1g", "kinetic_energy_and_motion": "O 100%; stretches Nb–O"}, {"frequency_cm-1": 648, "symmetry": "B1g", "kinetic_energy_and_motion": "O 100%; stretches Nb–O"}, {"frequency_cm-1": 655, "symmetry": "B3g", "kinetic_energy_and_motion": "O 100%; stretches Nb–O"}, {"frequency_cm-1": 666, "symmetry": "B2g", "kinetic_energy_and_motion": "O 100%; stretches Nb–O"}, {"frequency_cm-1": 728, "symmetry": "B3g", "kinetic_energy_and_motion": "O 100%; stretches Nb–O"}], "optical_modes_by_where_symmetry_allows_them": {"Raman": "7Ag + 5B1g + 7B2g + 5B3g", "infrared": "9B1u + 7B2u + 9B3u", "neither Raman nor infrared": "8Au"}}, "ground_state": {"method": "r²SCAN", "program": "dft", "energy_above_hull_meV_per_atom": 0, "magnetic_order": "none"}, "notes_on_the_results": {"notes": ["In r²SCAN the crystal has no gap, so any laser would be in resonance.", "A separate calculation of its harmonic spectrum, by frozen waves, found no imaginary mode at its own wavevectors."]}, "run_times": {"this_property": ["r²SCAN DFPT Γ-point phonons with their ground state (20 atoms, 350 k-points): 38 min on 16 vCPUs (AMD EPYC)."]}}